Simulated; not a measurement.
{"formula": "La2NiAs", "space_group": "Cmcm", "property": "optical response and colour of a metal", "method": {"name": "r²SCAN+rVV10", "program": "dft", "known_error": "In our tests on 21 metals, its reflectance near 633 nm missed the measured one by 4 percentage points in the median, but by 19 to 28 in copper, TiN and AuAl₂, and in an earlier test by 38 in VN."}, "notes": ["The spectrum is that of independent particles, without local fields or spin–orbit coupling. The free electrons' damping isn't calculated, but taken as 0.1 eV. The transitions between bands are smeared by 0.1 eV, and their lifetimes, which would smooth peaks and dips, are left out.", "A reflectance is a flat surface's at normal incidence, and the colour is that of its mirror reflection in daylight. They and ε are means over polarisations. The film is free-standing and has that mean ε, and the sunlight is AM1.5G. The sphere is far smaller than the wavelength, and a value for a range is a mean over photon energy.", "r²SCAN+rVV10 misplaces the f levels of La, so the transitions from or to them are unreliable.", "The lowest plasmon is taken as the first energy at which ε₁ rises through zero with an ε₂ under 2, or under 5 if that zero is sharp. The strongest peak of energy loss can lie far higher. Over 8 eV ε₁ often grazes zero, so the plasmon can be many eV wide, and another zero could have counted. Its energy hasn't been tested against measurement."], "structure": {"cell": {"a": 4.196, "b": 24.054, "c": 4.313}, "sites": [["La", "4c", 0, 0.0618, 0.25], ["La", "4c", 0, 0.3126, 0.25], ["Ni", "4c", 0, 0.4781, 0.25], ["As", "4c", 0, 0.1862, 0.25]], "relaxed_in": "r²SCAN+rVV10", "starting_structure": "a calculated one from the Alexandria database"}, "values": {"unscreened_plasma_energy_of_free_electrons_eV": 2.62, "least_unscreened_plasma_energy_over_polarisations_eV": 1.0, "polarisation_of_plasmon_and_onset": "along c", "lowest_plasmon_eV": 10.98, "interband_onset_eV": null, "reflectance_percent": {"450 nm": 38, "550 nm": 41, "633 nm": 41, "650 nm": 40}, "permittivity_at_633_nm": {"ε1": 5.2, "ε2": 11}, "interband_ε2": {"0.5 eV": 37, "0.75 eV": 24, "1 eV": 20, "1.25 eV": 13, "1.5 eV": 11, "2 eV": 11, "3 eV": 10, "5 eV": 6.1}, "colour_CIELAB": {"L*": 70, "a*": -1, "b*": 3, "C*": 3}, "sunlight_absorbed_by_an_opaque_piece_percent": 55, "daylight_through_a_10_nm_film_percent": 36, "width_of_hyperbolic_range_eV": 0.0, "absorption_of_a_small_sphere_in_water_um2_per_um3": {"400 to 700 nm": 17, "700 to 1350 nm": 8.6}, "mean_interband_ε2_from_800_to_2500_nm": 20}, "ground_state": {"method": "r²SCAN+rVV10", "program": "dft", "energy_above_hull_meV_per_atom": 79, "magnetic_order": "none"}, "notes_on_the_results": {"notes": ["The free electrons' plasma energy is 2.62 eV (2.7 along a, 1.0 along b and 3.5 along c). The plasmon is given for light polarised along c, where the crystal conducts best. That polarisation's ε₁ first rises through zero at 1.61 eV, but with an ε₂ of 9.7 that is too damped to count as a plasmon. The lowest zero that is sharp, or has little loss, is the plasmon at 10.98 eV.", "For light polarised along c, the ε₂ of the transitions between bands is already over 1 at 0.3 eV, the lowest energy that is looked at, so no onset is given. A clear window, in which it stays under 1 just above the plasmon, is looked for only where the plasmon lies under 5 eV.", "At 633 nm, by axis, ε is 5.5 + 9.3i along a, 10 + 12i along b and −0.25 + 13i along c. Depending on the polarisation, it reflects 35% along a, 41% along b and 46% along c, a contrast of 12 points by the unrounded values.", "The absorption of a small sphere of it in water has no strong, clear peak between 0.5 and 5 eV, but rises to 73 μm² per μm³ by 5 eV. The sphere's plasmon needs ε₁ near −3.5 and a small ε₂.", "From 0.3 eV, the lowest energy that is looked at, to 1.61 eV, ε₁ is negative for one polarisation and positive for another, and that is the widest of several such stretches. But to count as hyperbolic it has to be larger in size than ε₂ in both, and no such range is 0.05 eV wide. Within that stretch it comes nearest at 1.16 eV, where ε is −2.3 + 15i along a, 8.6 + 13i along b and −11 + 18i along c."]}, "run_times": {"this_property": ["r²SCAN+rVV10 single point with independent-particle optics (8 atoms, 384 k-points, 192-point k-mesh for the optics, 174 bands, k·p interpolation between the k-points): 1.8 min on 4 vCPUs (AMD EPYC)."]}}